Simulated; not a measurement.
{"formula": "SrAuAl2", "space_group": "Cmcm", "property": "surface energy and work function", "of": {"face": "(0 0 1)", "termination": "Al, with SrAu at 1.39 Å beneath it as cut"}, "method": {"name": "r²SCAN on a slab", "program": "dft", "known_error": "In our r²SCAN tests, work functions were 0.2 eV too low on average and up to 0.7 (37 faces of 16 crystals), and five elements' mean surface energies within 21% of measurement; compounds' are untested."}, "notes": ["The surface stress is rough: in our test on one face of a metal, it went from 0.8 to 1.9 N/m with the mesh and the thickness.", "The cut breaks 16.0 Sr–Al (3.42 Å), 8.0 Al–Al (2.97 Å), 8.0 Au–Al (2.60 Å) and 4.0 Sr–Sr (3.88 Å) bonds per nm², for the two new faces together.", "The slab is bare and stoichiometric. A learned potential (PET-OMat) chose its cut and starting positions, from which r²SCAN relaxed it. A reconstruction may have been missed, and no other thickness was tried.", "The values leave out spin–orbit coupling."], "values": {"surface_energy_J_per_m2": 1.07, "work_function_eV": 3.89, "tensile_surface_stress_averaged_over_directions_N_per_m": 0.2, "outer_atoms_move_out_from_slab_middle_A": {"Al": -0.17}}, "structure": {"cell": {"a": 4.286, "b": 11.657, "c": 7.36}, "sites": [["Sr", "4c", 0, 0.0523, 0.25], ["Au", "4c", 0, 0.7776, 0.25], ["Al", "8f", 0, 0.3294, 0.0605]], "relaxed_in": "r²SCAN", "starting_structure": "a calculated one from the Alexandria database", "slab": {"atoms": 16, "thickness_A": 14.7, "surface_cell": {"a": 4.29, "b": 6.21, "gamma": 69.8}}}, "ground_state": {"method": "r²SCAN", "program": "dft", "energy_above_hull_meV_per_atom": 16, "magnetic_order": "none"}, "run_times": {"this_property": ["The learned potential PET-OMat, first guess at the structure, which DFT may not use (8 atoms): 7 s on 4 vCPUs (Intel Xeon).", "The learned potential PET-OMat, screening and relaxations of candidate slabs, 3 runs (at most 112 atoms): from 32 s (1 face) to 4.2 min (14 faces) on 16 vCPUs (AMD EPYC), summing to 5.8 min.", "r²SCAN relaxation in a fixed cell, 3 runs (cell with vacuum): from 13 s (16 atoms, 81 k-points, 4 steps) to 43 s (40 atoms, 20 k-points, 6 steps) on 16 vCPUs (AMD EPYC), summing to 73 s.", "r²SCAN single point, 6 runs: from 11 s (8 atoms, 1,521 k-points) to 33 s (40 atoms, 40 k-points, cell with vacuum) on 16 vCPUs, summing to 2.4 min.", "Together these used 2.5 vCPU-hours.", "These runs were for 3 cuts of its faces together."]}}